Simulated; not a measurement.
{"formula": "InGaP2", "space_group": "P-4m2", "property": "point defect", "of": {"defect": "interstitial H"}, "method": {"name": "DD-RSH-CAM supercell at one k-point, with the atoms relaxed from where r²SCAN left them after a search in PBEsol, and corrected for its size, with r²SCAN's changes of energy in a larger supercell of 96 atoms", "program": "VASP 6.6.1, with our DFT code for the band gap and the permittivities, and pydefect 0.10.1 for the correction", "known_error": "Hydrogen's levels were 0.13 eV from measured ones on average in eight semiconductors; those tests had no larger supercell and no relaxation in the hybrid."}, "notes": ["Charges from +1 to −1 were calculated, in a supercell of 48 atoms whose images lie 10.6 Å apart. There, at one mean-value k-point, away from Γ, VASP relaxed 15 defect structures with PBEsol, and then, with r²SCAN, the best at each charge that the defect held. A relaxation stops, often at its first step in the second functional, once it is predicted to gain under 4 meV more in the first or 8 meV in the second, and that gain is counted. One that runs out of steps may have up to 50 meV left. The size correction (after Kumagai and Oba) uses a static permittivity of 12.2 to 12.3 by axis.", "Only its likeliest places were calculated, so a lower one may have been missed. Only the nearest neighbours are listed, so longer bonds may be left out.", "The remaining notes are on the crystal's structure and ground state.", "The gap in r²SCAN is typically 20 to 30% too narrow, by our tests."], "caution": "The crystal's structure or ground state is in some doubt; see the notes after the results.", "structure": {"cell": {"a": 4.002, "c": 5.718}, "sites": [["In", "1a", 0, 0, 0], ["Ga", "1c", 0.5, 0.5, 0.5], ["P", "2g", 0, 0.5, 0.2714]], "relaxed_in": "r²SCAN", "starting_structure": "an ordered model of a disordered alloy, made by putting other elements into a structure from the Materials Project or the Crystallography Open Database and relaxing it with the learned potential PET-OMat"}, "values": {"host_band_gap_eV": 1.82, "stable_charges": [1, -1], "transition_levels": [{"charges": "+1/-1", "above_valence_band_eV": 1.29, "below_conduction_band_eV": 0.53}]}, "ground_state": {"method": "r²SCAN", "program": "our DFT code", "energy_above_hull_meV_per_atom": 29, "magnetic_order": "none"}, "notes_on_the_results": {"notes": ["VASP then relaxed the perfect cell and three of the defect's structures in DD-RSH-CAM, on the same lattice. The perfect cell's atoms moved by up to 0.02 Å, which gained 0.01 eV, and the defect's structures were given the same moves beforehand. The valence-band top is the perfect cell's highest level, moved by r²SCAN's step from its k-point to the true top. The gap of 1.82 eV is DD-RSH-CAM's by our DFT code on r²SCAN's structure, plus the 0.01 eV by which relaxing widened it at the cell's k-point. DD-RSH-CAM's share of exact exchange falls from 100% at short range to 10% at long range, which is the inverse of the crystal's electronic permittivity, and is half way between at 0.4 Å.", "With r²SCAN, VASP also relaxed the states that are stable or nearly so in a larger supercell, of 96 atoms whose images lie 14.0 Å apart, and corrected them likewise. That changed their energies by +0.01 eV at +1, +0.01 eV at 0 and +0.03 eV at −1. DD-RSH-CAM wasn't run in that cell, and its energies at those charges are given the same changes.", "As the Fermi level rises through the gap, the defect's charge goes from +1 to −1. (+1/−1) lies 1.29 eV above the valence-band top and 0.53 eV below the conduction-band bottom. It takes more than one electron at once (negative U), and there the charge 0 lies 0.52 eV higher by a hydrogen-like estimate.", "Counting from the valence-band top, the study from r²SCAN's energies, in HSE06's gap of 1.8 eV, has (+1/−1) at 1.18 eV. That puts (+1/−1) 0.57 eV below HSE06's conduction-band bottom.", "At a charge of +1, it has 1 P at 1.43 Å. At a charge of −1, it has 1 Ga at 1.76 Å and 1 In at 2.34 Å.", "The defect's own relaxation in DD-RSH-CAM gained 0.02 eV at +1, 0.02 eV at 0 and 0.03 eV at −1.", "From H₂ gas at 1000 K and 1 bar, whatever else that would form, H⁺ costs 0.97 eV with the Fermi level at the valence-band top.", "The remaining notes are on the crystal's structure and ground state.", "Another structure of this formula, one from Alexandria in space group I-42d, lies 17 meV per atom below the crystal."]}, "run_times": {"this_property": ["Our DFT code, r²SCAN DFPT permittivity and Born charges with their ground state (4 atoms, 256 k-points, 864-point k-mesh for the density and further k-points of its own for the field's response): 60 s on 4 vCPUs (AMD EPYC).", "Our DFT code, RPA@r²SCAN dielectric matrix at one q-point with its ground state (4 atoms, 4 k-points, 822 empty bands, 150 eV screening cutoff): 6 s on 4 vCPUs (AMD EPYC).", "Our DFT code, DD-RSH-CAM single point (4 atoms, 245 k-points): 14 s on 16 vCPUs (AMD EPYC).", "Our DFT code, DD-RSH-CAM's screened stand-in single point with band energies (4 atoms, 245 k-points, bands at 1 k-point): 24 s on 16 vCPUs (AMD EPYC).", "Our DFT code, r²SCAN single point (4 atoms, 96 k-points): 8 s on 4 vCPUs (Intel Xeon Platinum 8488C).", "Our DFT code, HSE06 single point with band energies (4 atoms, 245 k-points, bands at 1 k-point): 27 s on 16 vCPUs (AMD EPYC).", "Our DFT code, r²SCAN single point with band energies (4 atoms, 245 k-points, bands at 4 k-points): 6 s on 4 vCPUs (AMD EPYC).", "Our DFT code, r²SCAN DFPT Γ-point phonons, permittivity and Born charges with their ground state (4 atoms, 256 k-points, 864-point k-mesh for the density and further k-points of its own for the field's response): 58 s on 4 vCPUs (Intel Xeon 6975P-C).", "pydefect, finite-size charge corrections, 22 runs: 2 to 3 s each on 4 vCPUs (AMD EPYC), summing to 45 s.", "Its runs, timed or not, include those on the perfect crystal, and the semilocal search for the defect's structures."]}}